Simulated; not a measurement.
{"formula": "HfGa2Al", "space_group": "I4/mmm", "property": "Bader charges", "method": {"name": "r²SCAN, with Bader's analysis of the density", "program": "our DFT code", "known_error": "In our tests on over 100 crystals, our DFT code's and VASP's mean charges of an element differed by 0.01 e in the median, and by about 0.3 e at most, in perchlorates, where our DFT code's match a calculation with all the electrons."}, "notes": ["A Bader charge is not an oxidation state: in a salt it's usually smaller, and in an alloy it also counts how the atoms share the space.", "Our own script averages the atoms' charges, and gives any maximum of the density on a bond between two like atoms of a non-metal or metalloid to those atoms.", "Electrons between the atoms, as in an electride, count as an atom's unless the density has a maximum there.", "The values leave out spin–orbit coupling."], "structure": {"cell": {"a": 3.896, "c": 8.805}, "sites": [["Hf", "2a", 0, 0, 0], ["Ga", "4d", 0, 0.5, 0.25], ["Al", "2b", 0, 0, 0.5]], "relaxed_in": "r²SCAN", "starting_structure": "a calculated one from the Open Quantum Materials Database"}, "values": {"mean_charges_e": {"Hf": 1.01, "Ga": -0.56, "Al": 0.12}, "mean_basin_volumes_Å3": {"Hf": 15.8, "Ga": 18.1, "Al": 14.8}}, "ground_state": {"method": "r²SCAN", "program": "our DFT code", "energy_above_hull_meV_per_atom": 71, "magnetic_order": "none"}, "notes_on_the_results": {"notes": ["The remaining notes are on the crystal's structure and ground state.", "The crystal lies 71 meV per atom above another structure of this formula, one built by analogy with a form of ZrGa₂Al, in space group I-4m2."]}, "run_times": {"this_property": ["Our DFT code, r²SCAN single point with Bader charges (4 atoms, 3,200 k-points): 26 s on 4 vCPUs (Intel Xeon)."]}}